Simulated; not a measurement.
{"series": "Capture at the (0/-1) level of N on an anion's site, in several hosts", "what_changes": "the host", "about": "These values are gathered from the members' own records, and the series may have further members that aren't given here. A pair of members is compared in the methods that have both. The methods disagree on it if two put it in opposite orders, each by more than any stated margin, and it's otherwise too close to tell if one is within that margin. Signs are counted likewise. A percentage is null where the mean size is within the margin. Agreement between methods doesn't show that they're right.", "quantities": [{"quantity": "the level above the valence band, in eV", "methods_and_checks": ["DFT, in supercells of 120 to 224 sites, with the screened hybrid HSE06, r²SCAN with 1/ε∞ of exact exchange (DD-r²SCAN), the middle-range hybrid HISS and plain r²SCAN. Each has its own band edges and its own curves, along the line between the two charges' minima. A small v is a vacancy. HSE06's levels passed their lab check, missing 55 measured ones, mostly in Si, Ge and GaN, by 0.13 eV on average (10% of the gap), while HISS's and r²SCAN's failed it. HSE06's differences within a host missed by 0.14 eV, nearly their own mean size, its only three in oxides were about 0.4 eV too shallow, and no gate oxide or silicon nitride was checked."], "members": [{"member": "N_S in bulk 2H-MoS₂", "HSE06": 0.24}, {"member": "N_Se in bulk 2H-WSe₂", "HSE06": 0.33, "DD-r²SCAN": 0.37}, {"member": "N_S in bulk 2H-WS₂", "HSE06": 0.19, "DD-r²SCAN": 0.24}, {"member": "N_O in cuprite Cu₂O", "HSE06": 0.65, "DD-r²SCAN": 0.74}, {"member": "N_O in wurtzite ZnO", "note": "Its own record has further notes.", "HSE06": 1.4, "DD-r²SCAN": 1.94, "HISS": 1.99}, {"member": "N_O in bixbyite In₂O₃", "HSE06": 1.92, "DD-r²SCAN": 2.54, "HISS": 2.54, "r²SCAN": 1.28}, {"member": "N_O in rutile SnO₂", "HSE06": 2.48, "DD-r²SCAN": 3.22, "HISS": 3.26, "r²SCAN": 1.65}, {"member": "N_O in crystalline InGaZnO₄, with Ga and Zn ordered in rows", "note": "It lies on site 3 of O's 4 kinds (2 Ga and 2 Zn at a mean 2.03 Å in the crystal).", "HSE06": 2.14, "DD-r²SCAN": 2.86, "HISS": 2.8, "r²SCAN": 1.29}, {"member": "N_S in zinc-blende ZnS", "note": "Its own record has further notes. It's outside the gap in r²SCAN."}, {"member": "N_O in anatase TiO₂", "note": "0 is never the stable charge.", "HSE06": 1.71, "DD-r²SCAN": 1.92}, {"member": "N_O in rutile GeO₂", "HSE06": 2.23, "DD-r²SCAN": 2.99, "HISS": 2.96}, {"member": "N_O in hexagonal La₂O₃", "DD-r²SCAN": 2.9, "HISS": 3.02, "r²SCAN": 1.6}, {"member": "N_O in rhombohedral LaAlO₃", "HSE06": 1.94, "DD-r²SCAN": 2.52, "HISS": 2.6}, {"member": "N_O in quartz-type GeO₂", "HSE06": 3.53, "DD-r²SCAN": 4.94, "HISS": 4.37, "r²SCAN": 2.62}, {"member": "N_O in bixbyite Y₂O₃", "HSE06": 2.44, "DD-r²SCAN": 3.29, "HISS": 3.19, "r²SCAN": 1.71}, {"member": "N_O in bixbyite Sc₂O₃", "HSE06": 2.19, "DD-r²SCAN": 2.84, "HISS": 2.93, "r²SCAN": 1.46}, {"member": "N_O in zircon, ZrSiO₄", "HSE06": 2.48, "DD-r²SCAN": 3.27, "HISS": 3.24, "r²SCAN": 1.69}, {"member": "N_O in rock-salt MgO", "note": "Its own record has further notes.", "HSE06": 2.44, "DD-r²SCAN": 3.68, "HISS": 3.16, "r²SCAN": 1.77}, {"member": "N_O in orthorhombic Si₂N₂O", "HSE06": 2.1, "DD-r²SCAN": 3.07, "HISS": 2.67}, {"member": "N_O in hafnon, HfSiO₄", "HSE06": 2.61, "DD-r²SCAN": 3.48, "HISS": 3.36, "r²SCAN": 1.81}, {"member": "N_O in α-quartz SiO₂", "note": "Its own record has further notes.", "HSE06": 3.75, "DD-r²SCAN": 5.64, "HISS": 4.54, "r²SCAN": 2.9}, {"member": "N_O in α-Al₂O₃", "HSE06": 2.93, "DD-r²SCAN": 4.12, "HISS": 3.62}]}, {"quantity": "the mean of the two charges' relaxation energies, in eV", "methods_and_checks": ["DFT, in supercells of 120 to 224 sites, with the screened hybrid HSE06, r²SCAN with 1/ε∞ of exact exchange (DD-r²SCAN), the middle-range hybrid HISS and plain r²SCAN. Each has its own band edges and its own curves, along the line between the two charges' minima. A small v is a vacancy. These missed their lab check: 20 in HSE06, mostly in GaN, were too large by 0.17 eV on average (53% of their mean), as an offset and not a factor, though changes within a host were good to 28%."], "members": [{"member": "N_S in bulk 2H-MoS₂", "HSE06": 0.03, "DD-r²SCAN": 0.02, "HISS": 0.04, "r²SCAN": 0.02}, {"member": "N_Se in bulk 2H-WSe₂", "HSE06": 0.03, "DD-r²SCAN": 0.02, "HISS": 0.03, "r²SCAN": 0.02}, {"member": "N_S in bulk 2H-WS₂", "HSE06": 0.02, "DD-r²SCAN": 0.02, "HISS": 0.02, "r²SCAN": 0.01}, {"member": "N_O in cuprite Cu₂O", "HSE06": 0.08, "DD-r²SCAN": 0.07, "r²SCAN": 0.05}, {"member": "N_O in wurtzite ZnO", "note": "Its own record has further notes.", "DD-r²SCAN": 0.81, "r²SCAN": 0.48}, {"member": "N_O in bixbyite In₂O₃", "DD-r²SCAN": 1.11, "HISS": 1.22, "r²SCAN": 0.84}, {"member": "N_O in rutile SnO₂", "HSE06": 1.03, "DD-r²SCAN": 1.07, "HISS": 1.11}, {"member": "N_O in crystalline InGaZnO₄, with Ga and Zn ordered in rows", "note": "It lies on site 3 of O's 4 kinds (2 Ga and 2 Zn at a mean 2.03 Å in the crystal).", "HSE06": 1.11, "DD-r²SCAN": 1.22, "HISS": 1.3}, {"member": "N_S in zinc-blende ZnS", "note": "Its own record has further notes. HSE06's, DD-r²SCAN's, HISS's and r²SCAN's rest on an extended curve.", "DD-r²SCAN": 1.27}, {"member": "N_O in anatase TiO₂", "note": "0 is never the stable charge.", "HSE06": 1.15, "r²SCAN": 0.98}, {"member": "N_O in rutile GeO₂", "DD-r²SCAN": 1.25, "HISS": 1.29}, {"member": "N_O in hexagonal La₂O₃", "HSE06": 0.88, "r²SCAN": 0.81}, {"member": "N_O in rhombohedral LaAlO₃"}, {"member": "N_O in quartz-type GeO₂", "DD-r²SCAN": 1.21, "HISS": 1.21, "r²SCAN": 1.07}, {"member": "N_O in bixbyite Y₂O₃", "HISS": 1.15}, {"member": "N_O in bixbyite Sc₂O₃", "DD-r²SCAN": 1.21, "r²SCAN": 1.03}, {"member": "N_O in zircon, ZrSiO₄", "HSE06": 1.24}, {"member": "N_O in rock-salt MgO", "note": "Its own record has further notes. HISS's rests on an extended curve.", "HSE06": 1.28, "r²SCAN": 1.21}, {"member": "N_O in orthorhombic Si₂N₂O", "DD-r²SCAN": 1.15, "r²SCAN": 0.98}, {"member": "N_O in hafnon, HfSiO₄", "HSE06": 1.25}, {"member": "N_O in α-quartz SiO₂", "note": "Its own record has further notes.", "DD-r²SCAN": 1.4}, {"member": "N_O in α-Al₂O₃", "DD-r²SCAN": 1.6, "HISS": 1.61, "r²SCAN": 1.43}]}, {"quantity": "the classical barrier to capturing an electron, in eV, where the level is in the gap and the curves give one under 2.5", "methods_and_checks": ["DFT, in supercells of 120 to 224 sites, with the screened hybrid HSE06, r²SCAN with 1/ε∞ of exact exchange (DD-r²SCAN), the middle-range hybrid HISS and plain r²SCAN. Each has its own band edges and its own curves, along the line between the two charges' minima. A small v is a vacancy. These missed their lab check: half of 16 in HSE06 were 0.12 to 2.3 eV where the measured activation energy is under 0.09, so a high one doesn't show that the real capture is slow."], "members": [{"member": "N_S in bulk 2H-MoS₂", "note": "HSE06's is over 2.5. HISS's rests on an extended curve."}, {"member": "N_Se in bulk 2H-WSe₂", "note": "HSE06's is over 2.5."}, {"member": "N_S in bulk 2H-WS₂", "note": "HSE06's is over 2.5."}, {"member": "N_O in cuprite Cu₂O", "note": "HSE06's is over 2.5."}, {"member": "N_O in wurtzite ZnO", "note": "Its own record has further notes.", "HSE06": 0.05, "DD-r²SCAN": 0.07, "HISS": 0.05, "r²SCAN": 0.0}, {"member": "N_O in bixbyite In₂O₃", "HSE06": 0.04, "DD-r²SCAN": 0.01, "HISS": 0.02, "r²SCAN": 0.07}, {"member": "N_O in rutile SnO₂", "DD-r²SCAN": 0.02, "HISS": 0.02}, {"member": "N_O in crystalline InGaZnO₄, with Ga and Zn ordered in rows", "note": "It lies on site 3 of O's 4 kinds (2 Ga and 2 Zn at a mean 2.03 Å in the crystal).", "HSE06": 0.02, "DD-r²SCAN": 0.0, "HISS": 0.0, "r²SCAN": 0.06}, {"member": "N_S in zinc-blende ZnS", "note": "Its own record has further notes."}, {"member": "N_O in anatase TiO₂", "note": "0 is never the stable charge.", "r²SCAN": 0.06}, {"member": "N_O in rutile GeO₂", "HSE06": 0.03, "r²SCAN": 0.0}, {"member": "N_O in hexagonal La₂O₃"}, {"member": "N_O in rhombohedral LaAlO₃"}, {"member": "N_O in quartz-type GeO₂", "r²SCAN": 0.06}, {"member": "N_O in bixbyite Y₂O₃"}, {"member": "N_O in bixbyite Sc₂O₃"}, {"member": "N_O in zircon, ZrSiO₄"}, {"member": "N_O in rock-salt MgO", "note": "Its own record has further notes."}, {"member": "N_O in orthorhombic Si₂N₂O", "note": "HSE06's is over 2.5."}, {"member": "N_O in hafnon, HfSiO₄", "note": "HSE06's is over 2.5."}, {"member": "N_O in α-quartz SiO₂", "note": "Its own record has further notes."}, {"member": "N_O in α-Al₂O₃"}]}, {"quantity": "the classical barrier to capturing a hole, in eV, where the level is in the gap and the curves give one under 2.5", "methods_and_checks": ["DFT, in supercells of 120 to 224 sites, with the screened hybrid HSE06, r²SCAN with 1/ε∞ of exact exchange (DD-r²SCAN), the middle-range hybrid HISS and plain r²SCAN. Each has its own band edges and its own curves, along the line between the two charges' minima. A small v is a vacancy. These missed their lab check: half of 16 in HSE06 were 0.12 to 2.3 eV where the measured activation energy is under 0.09, so a high one doesn't show that the real capture is slow."], "members": [{"member": "N_S in bulk 2H-MoS₂", "note": "HSE06's, DD-r²SCAN's, HISS's and r²SCAN's rest on an extended curve."}, {"member": "N_Se in bulk 2H-WSe₂", "note": "HSE06's, DD-r²SCAN's, HISS's and r²SCAN's rest on an extended curve."}, {"member": "N_S in bulk 2H-WS₂", "note": "HSE06's, HISS's and r²SCAN's rest on an extended curve."}, {"member": "N_O in cuprite Cu₂O", "note": "HSE06's, DD-r²SCAN's, HISS's and r²SCAN's rest on an extended curve."}, {"member": "N_O in wurtzite ZnO", "note": "Its own record has further notes. HSE06's, DD-r²SCAN's, HISS's and r²SCAN's rest on an extended curve.", "r²SCAN": 0.04}, {"member": "N_O in bixbyite In₂O₃", "note": "r²SCAN's rests on an extended curve."}, {"member": "N_O in rutile SnO₂", "note": "r²SCAN's rests on an extended curve."}, {"member": "N_O in crystalline InGaZnO₄, with Ga and Zn ordered in rows", "note": "It lies on site 3 of O's 4 kinds (2 Ga and 2 Zn at a mean 2.03 Å in the crystal)."}, {"member": "N_S in zinc-blende ZnS", "note": "Its own record has further notes. HSE06's, DD-r²SCAN's and HISS's rest on an extended curve.", "HSE06": 0.04, "DD-r²SCAN": 0.0, "HISS": 0.01}, {"member": "N_O in anatase TiO₂", "note": "0 is never the stable charge. HISS's and r²SCAN's rest on an extended curve.", "HSE06": 0.09, "r²SCAN": 0.0}, {"member": "N_O in rutile GeO₂", "note": "HSE06's and r²SCAN's rest on an extended curve.", "r²SCAN": 0.03}, {"member": "N_O in hexagonal La₂O₃"}, {"member": "N_O in rhombohedral LaAlO₃", "note": "HSE06's, DD-r²SCAN's, HISS's and r²SCAN's rest on an extended curve.", "r²SCAN": 0.05}, {"member": "N_O in quartz-type GeO₂", "note": "r²SCAN's rests on an extended curve."}, {"member": "N_O in bixbyite Y₂O₃", "note": "DD-r²SCAN's rests on an extended curve."}, {"member": "N_O in bixbyite Sc₂O₃", "note": "HSE06's and r²SCAN's rest on an extended curve.", "r²SCAN": 0.07}, {"member": "N_O in zircon, ZrSiO₄", "note": "HSE06's and r²SCAN's rest on an extended curve.", "r²SCAN": 0.09}, {"member": "N_O in rock-salt MgO", "note": "Its own record has further notes. HSE06's, DD-r²SCAN's, HISS's and r²SCAN's rest on an extended curve.", "r²SCAN": 0.07}, {"member": "N_O in orthorhombic Si₂N₂O", "note": "HSE06's, DD-r²SCAN's, HISS's and r²SCAN's rest on an extended curve."}, {"member": "N_O in hafnon, HfSiO₄", "note": "HSE06's, DD-r²SCAN's and r²SCAN's rest on an extended curve."}, {"member": "N_O in α-quartz SiO₂", "note": "Its own record has further notes. HSE06's and r²SCAN's rest on an extended curve."}, {"member": "N_O in α-Al₂O₃", "note": "HSE06's, DD-r²SCAN's and r²SCAN's rest on an extended curve."}]}]}